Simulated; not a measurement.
{"material": "amorphous Si₅₇Mg₄₃ oxynitride with 40% N", "family": "silicate glasses and oxynitrides", "design": {"base": "Si", "second": "Mg", "second_percent": 43, "third": null, "third_percent": 0, "fourth": null, "fourth_percent": 0, "nitrogen": 40}, "nominal_atomic_percent": {"Mg": 18.63, "N": 22.67, "O": 34.01, "Si": 24.69}, "method": "One cell of this glass, which learned potentials quenched from the melt and DFT then relaxed. One cell's values scatter about the glass's. Springs kept the hot anions from pairing. So fast a quench leaves more disorder than a real glass has, and the composition may really crystallise or unmix. VASP then calculated the cells in r²SCAN+rVV10 at one k-point, without spin. A cell counts as relaxed if no force is over 0.15 eV/Å. A learned potential proposes how the ions follow a strain or a field, and directions in which it slides are pinned. That can leave one cell's modulus a fifth too high. The moduli are Voigt's averages, an upper bound. Neighbours are counted within 1.32 times the cation's usual distance to its three nearest anions, and their means are over the cations. The mean bond length averages each kind of bond's median. The formation energy is from the elements' crystals and molecules, whose runs had their own cutoff and k-meshes, with no correction. The electrons' responses are plain r²SCAN's. The spectrum is of independent electrons on a finer mesh, with the empty bands raised by HSE06's shift. Tauc's line is fitted where α is 30,000 to 200,000 per cm, and no gap is given where it ends well below the cells' lowest transitions. The index is at 633 nm, from ε∞ in a finite field, with that spectrum's dispersion.", "check_against_measurements": {"summary": "Against measurements on dense films and bulk glasses of oxides and oxynitrides, this method's mean error, and its root-mean-square error in a change, were: density 1% low and 5% (45 cases); Young's modulus 18% low and 21% (29 cases); index 1% high and 3% (34 cases); dielectric constant κ 3% low and 37% (76 cases); Tauc gap 13% low and 23% (31 cases, and 1 with no value). Over amorphous materials of all sorts, they were 1% high and 2% for 50 bond lengths, and 1% high and 13% for 53 coordination numbers. No formation energy or thermal conductivity was compared.", "properties": {"density": {"bar": "met", "least_change_taken_as_resolved": "12%"}, "Young's modulus": {"bar": "missed, with an error in a change of 21% (23% among films), against a bar of 11% and 64% for predicting no change", "least_change_taken_as_resolved": "26%"}, "refractive index": {"bar": "missed, with an error in a change of 4.1% among films, against a bar of 3.5% and 19% for predicting no change", "least_change_taken_as_resolved": "7%"}, "dielectric constant κ": {"bar": "missed, with an error in a change of 37% (45% among films), against a bar of 15% and 90% for predicting no change", "least_change_taken_as_resolved": "45%"}, "Tauc gap": {"bar": "missed, with an error in a change of 23%, against a bar of 9% and 39% for predicting no change", "least_change_taken_as_resolved": "26%"}, "mean bond length": {"bar": "missed, with an error in a change of 2.7% among films, against a bar of 2% and 22% for predicting no change", "least_change_taken_as_resolved": "4%"}, "mean coordination number": {"bar": "missed, with an error in a change of 13% (15% among films), against a bar of 10% and 69% for predicting no change", "least_change_taken_as_resolved": "17%"}}}, "atoms_in_the_cell": {"Mg": 18, "N": 22, "O": 33, "Si": 24}, "density_g_per_cm3": 2.894, "youngs_modulus_gpa": 146.542, "mean_coordination": 4.357, "mean_bond_length_angstrom": 1.88, "formation_energy_ev_per_atom": -2.221, "bulk_modulus_gpa": 96.977, "shear_modulus_gpa": 58.704, "failures": [], "structure_from_the_learned_potential": {"cubic_cell_side_angstrom": 10.407, "positions_angstrom": {"Mg": [[6.866, 10.072, 4.75], [8.794, 7.915, 9.776], [7.577, 3.043, 9.021], [1.871, 4.42, 1.674], [4.483, 8.148, 6.069], [7.031, 7.961, 1.939], [0.065, 9.974, 5.354], [2.588, 4.67, 9.175], [9.286, 2.376, 5.776], [1.174, 9.395, 10.071], [4.416, 2.427, 3.358], [3.787, 6.898, 1.474], [1.521, 1.194, 3.23], [10.042, 8.553, 2.618], [5.983, 6.406, 9.328], [7.025, 2.615, 1.919], [8.21, 5.872, 6.605], [6.052, 5.252, 4.015]], "N": [[3.635, 0.959, 7.354], [7.414, 9.502, 0.683], [6.205, 4.369, 10.139], [9.473, 6.416, 8.279], [0.87, 5.22, 10.19], [7.626, 4.689, 2.266], [3.784, 9.726, 4.786], [3.561, 8.684, 7.84], [10.284, 8.862, 7.084], [4.93, 3.5, 7.077], [2.191, 3.267, 7.378], [5.543, 10.233, 8.948], [4.069, 5.926, 8.432], [2.29, 4.809, 4.627], [10.373, 1.192, 7.153], [1.108, 9.547, 3.654], [3.754, 2.794, 9.628], [2.83, 0.145, 9.973], [9.669, 10.054, 9.583], [2.836, 2.008, 4.816], [4.74, 6.063, 5.663], [0.325, 3.649, 5.544]], "O": [[1.132, 2.189, 9.558], [2.636, 7.376, 4.717], [3.579, 4.936, 0.648], [1.855, 6.432, 1.929], [7.993, 0.026, 7.514], [0.078, 7.914, 0.647], [6.207, 9.042, 6.313], [2.363, 7.527, 9.999], [10.207, 5.23, 3.383], [7.943, 1.77, 0.177], [6.963, 8.256, 8.778], [5.75, 3.43, 4.476], [10.097, 1.504, 4.061], [2.147, 2.277, 1.541], [10.37, 6.421, 5.728], [8.769, 9.735, 4.247], [7.511, 1.368, 3.344], [3.491, 8.638, 2.563], [1.679, 6.71, 7.629], [9.967, 3.674, 8.201], [4.413, 5.972, 3.124], [8.709, 4.451, 10.101], [5.116, 3.072, 1.715], [4.616, 0.698, 2.571], [7.524, 6.659, 0.338], [6.57, 5.621, 7.556], [7.873, 5.594, 4.726], [8.628, 7.229, 2.795], [5.476, 1.203, 5.528], [7.496, 2.774, 6.568], [9.495, 0.227, 1.81], [5.236, 7.927, 0.392], [6.027, 8.9, 3.371]], "Si": [[6.651, 9.55, 7.755], [3.802, 0.825, 5.647], [3.812, 10.166, 8.605], [1.994, 3.335, 5.595], [5.022, 5.285, 7.135], [6.011, 2.761, 5.919], [3.727, 2.59, 7.888], [6.129, 9.105, 10.114], [9.636, 10.233, 7.9], [8.589, 0.279, 0.359], [9.933, 5.021, 9.17], [3.006, 7.261, 8.429], [2.501, 1.752, 10.392], [4.637, 9.675, 3.174], [0.558, 5.134, 4.841], [0.703, 2.475, 7.999], [8.94, 0.666, 3.314], [2.521, 8.797, 3.939], [3.522, 5.986, 4.498], [8.615, 5.676, 3.27], [4.734, 3.803, 0.346], [1.183, 6.719, 0.505], [7.494, 5.066, 0.632], [0.175, 7.212, 7.206]]}}, "structure_relaxed_by_dft": {"cubic_cell_side_angstrom": 10.377, "positions_angstrom": {"Mg": [[6.878, 10.037, 4.755], [8.758, 7.902, 9.753], [7.557, 3.048, 8.993], [1.847, 4.41, 1.695], [4.454, 8.11, 6.036], [7.009, 7.926, 1.94], [0.12, 9.982, 5.361], [2.573, 4.651, 9.157], [9.243, 2.382, 5.749], [1.157, 9.372, 10.036], [4.363, 2.44, 3.343], [3.778, 6.876, 1.455], [1.518, 1.198, 3.209], [10.011, 8.535, 2.627], [5.968, 6.396, 9.299], [6.98, 2.589, 1.935], [8.19, 5.842, 6.594], [6.05, 5.224, 3.982]], "N": [[3.595, 0.952, 7.331], [7.39, 9.471, 0.689], [6.176, 4.358, 10.104], [9.449, 6.397, 8.248], [0.856, 5.2, 10.175], [7.59, 4.675, 2.272], [3.778, 9.699, 4.762], [3.528, 8.66, 7.8], [10.288, 8.84, 7.074], [4.913, 3.482, 7.053], [2.179, 3.267, 7.357], [5.524, 10.201, 8.908], [4.062, 5.906, 8.414], [2.29, 4.784, 4.587], [10.343, 1.19, 7.117], [1.116, 9.531, 3.631], [3.738, 2.788, 9.603], [2.817, 0.137, 9.955], [9.627, 10.031, 9.556], [2.823, 1.996, 4.802], [4.736, 6.032, 5.641], [0.316, 3.658, 5.545]], "O": [[1.127, 2.184, 9.527], [2.646, 7.353, 4.694], [3.548, 4.929, 0.647], [1.847, 6.434, 1.938], [7.973, 0.008, 7.456], [0.054, 7.891, 0.646], [6.181, 8.981, 6.285], [2.343, 7.51, 9.965], [10.186, 5.2, 3.346], [7.908, 1.776, 0.187], [6.949, 8.226, 8.75], [5.725, 3.41, 4.456], [10.091, 1.524, 4.046], [2.142, 2.279, 1.545], [10.356, 6.43, 5.68], [8.778, 9.712, 4.26], [7.5, 1.369, 3.366], [3.502, 8.615, 2.538], [1.679, 6.659, 7.598], [9.917, 3.655, 8.184], [4.414, 5.955, 3.099], [8.672, 4.437, 10.074], [5.091, 3.082, 1.724], [4.633, 0.71, 2.565], [7.499, 6.641, 0.345], [6.557, 5.602, 7.541], [7.866, 5.554, 4.724], [8.604, 7.211, 2.802], [5.473, 1.183, 5.533], [7.477, 2.77, 6.565], [9.47, 0.223, 1.811], [5.213, 7.897, 0.381], [6.033, 8.874, 3.373]], "Si": [[6.626, 9.513, 7.718], [3.793, 0.817, 5.632], [3.789, 10.132, 8.58], [1.986, 3.327, 5.578], [5.009, 5.264, 7.117], [5.994, 2.748, 5.903], [3.71, 2.579, 7.863], [6.108, 9.085, 10.086], [9.609, 10.202, 7.874], [8.554, 0.283, 0.365], [9.895, 5.006, 9.149], [2.995, 7.234, 8.399], [2.493, 1.745, 10.367], [4.646, 9.651, 3.161], [0.56, 5.125, 4.814], [0.693, 2.473, 7.967], [8.934, 0.67, 3.318], [2.522, 8.769, 3.909], [3.525, 5.961, 4.474], [8.593, 5.653, 3.26], [4.71, 3.799, 0.348], [1.169, 6.704, 0.512], [7.458, 5.046, 0.635], [0.184, 7.189, 7.177]]}}, "run_times": ["melt and quench on the learned potential PET-MAD-S 1.6 (with VASP's single points, to correct its pressure), 6 runs (97 atoms): 4,714 to 6,006 s each on 4 vCPUs (AMD EPYC).", "r²SCAN+rVV10 relaxation in VASP, 6 runs (97 atoms): 210 to 728 s each on 16 vCPUs (AMD EPYC).", "r²SCAN response to a field in VASP, 4 runs (97 atoms): 325 to 1,159 s each on 16 vCPUs (AMD EPYC, Intel Xeon).", "r²SCAN+rVV10 force constants in VASP, 4 runs (97 atoms): 460 to 1,167 s each on 16 vCPUs (AMD EPYC).", "r²SCAN+rVV10 elastic constants in VASP, 6 runs (97 atoms): 640 to 1,155 s each on 16 vCPUs (AMD EPYC, Intel Xeon).", "HSE06 levels in VASP, 4 runs (97 atoms): 117 to 160 s each on 16 vCPUs (AMD EPYC).", "r²SCAN optical spectrum in VASP, 4 runs (97 atoms): 509 to 1,006 s each on 16 vCPUs (AMD EPYC, Intel Xeon)."]}